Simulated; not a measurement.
{"formula": "ZnBe2S3", "space_group": "Fdd2", "property": "point defect", "of": {"defect": "Al on Be's site", "site": ["Be", "8a", 0, 0, 0.4999]}, "method": {"name": "DD-RSH-CAM supercell at one k-point, with the atoms held where r²SCAN left them after a search in PBEsol, and corrected for its size", "program": "VASP 6.6.1, with our DFT code for the band gap and the permittivities, and pydefect 0.10.1 for the correction", "known_error": "Seventeen donors' levels were 0.19 eV from measured ones on average, but the six deeper than 0.1 eV were 0.4 off and the worst 1.7."}, "notes": ["VASP then ran DD-RSH-CAM on four of the defect's structures and on the perfect cell, with the atoms held. Those are the states that were stable in r²SCAN or might become so, and the hybrid hasn't tested any other charge. The valence-band top is the perfect cell's highest level, moved by r²SCAN's step from its k-point to the true top, and the gap of 4.7 eV is DD-RSH-CAM's by our DFT code. DD-RSH-CAM's share of exact exchange falls from 100% at short range to 19% at long range, which is the inverse of the crystal's electronic permittivity, and is half way between at 0.4 Å.", "Only the nearest neighbours are listed, so longer bonds may be left out.", "The remaining notes are on the crystal's structure and ground state.", "The gap in r²SCAN is typically 20 to 30% too narrow, by our tests."], "caution": "Some of these results are doubtful; see the notes after them.", "values": {"host_band_gap_eV": 4.69, "stable_charges": null, "transition_levels": [{"charges": "+1/-1", "above_valence_band_eV": null, "below_conduction_band_eV": null}]}, "structure": {"cell": {"a": 7.148, "b": 21.424, "c": 10.031}, "sites": [["Zn", "16b", 0.0017, 0.1696, 0], ["Be", "8a", 0, 0, 0.0005], ["Be", "8a", 0, 0, 0.4999], ["Be", "16b", 0.0009, 0.1656, 0.4991], ["S", "16b", 0.0018, 0.2576, 0.1332], ["S", "16b", 0.0161, 0.4212, 0.6233], ["S", "16b", 0.0162, 0.0825, 0.6174]], "relaxed_in": "r²SCAN", "starting_structure": "a calculated one from the Alexandria database"}, "ground_state": {"method": "r²SCAN", "program": "our DFT code", "energy_above_hull_meV_per_atom": 19, "magnetic_order": "none"}, "notes_on_the_results": {"notes": ["Charges from +1 to −3 were calculated, in a supercell of 72 atoms whose images lie 10.0 Å apart. There, at one mean-value k-point, away from Γ, VASP relaxed 21 defect structures with PBEsol, and then, with r²SCAN, the best at each charge that the defect held. A relaxation stops, often at its first step in the second functional, once it is predicted to gain under 4 meV more in the first or 8 meV in the second, and that gain is counted. One that runs out of steps may have up to 50 meV left. The size correction (after Kumagai and Oba) uses a static permittivity of 7.7 to 7.8 by axis. Of three sites it is on the one that is lowest at a charge of +1, by 0.05 and 0.08 eV in PBEsol. Its other charges were started only there, and on another site its levels may differ.", "As the Fermi level rises through the gap, the defect's charge seems to go from +1 to −1. (+1/−1) isn't settled: at a charge of 0, the search for a trapped electron found only one that has at most a quarter of its orbital on any one atom, and whose depth this method can't give. Such a carrier can still be a small polaron that one atom shares with its neighbours. By r²SCAN or r²SCAN+rVV10, with the self-interaction taken out, most that we examined had over two thirds of their orbital on seven atoms. Whatever that state's energy, the charges +1 and −1 cross 4.34 eV above the valence-band top and 0.35 eV below the conduction-band bottom, so the donor level is at least that deep. The charge of −1 may not be stable at all, since the state at a charge of 0 may lie lower.", "Counting from the valence-band top, the study from r²SCAN's energies, in HSE06's gap of 4.1 eV, has (+1/−1) unsettled at 3.91 eV.", "At a charge of +1, it has 4 S at 2.26 Å, where Be had 4 S at 2.14 Å. At a charge of −1, it has 4 S at 2.30 to 2.47 Å and 1 Zn at 2.37 Å, where Be had 4 S at 2.14 Å, and lies 0.5 Å off the site, and one Zn atom has moved 0.9 Å towards the defect's site."]}, "run_times": {"this_property": ["Our DFT code, r²SCAN DFPT permittivity and Born charges with their ground state (24 atoms, 32 k-points, further k-points of its own for the field's response): 39 s on 16 vCPUs (AMD EPYC).", "Our DFT code, RPA@r²SCAN dielectric matrix at one q-point with its ground state (24 atoms, 3 k-points, 1,602 empty bands, 150 eV screening cutoff): 73 s on 16 vCPUs (AMD EPYC).", "Our DFT code, DD-RSH-CAM single point (24 atoms, 15 k-points): 73 s on 16 vCPUs (Intel Xeon).", "Our DFT code, DD-RSH-CAM's screened stand-in single point with band energies (24 atoms, 15 k-points, bands at 1 k-point): 3.5 min on 16 vCPUs (Intel Xeon).", "Our DFT code, r²SCAN single point (24 atoms, 32 k-points): 13 s on 4 vCPUs (Intel Xeon).", "Our DFT code, HSE06 single point with band energies (24 atoms, 15 k-points, bands at 1 k-point): 45 s on 16 vCPUs (AMD EPYC).", "Our DFT code, r²SCAN single point with band energies (24 atoms, 63 k-points, bands at 4 k-points): 18 s on 4 vCPUs (Intel Xeon).", "Our DFT code, r²SCAN DFPT Γ-point phonons, permittivity and Born charges with their ground state (24 atoms, 32 k-points, further k-points of its own for the field's response): 78 s on 16 vCPUs (AMD EPYC).", "pydefect, finite-size charge corrections, 34 runs: 2 to 6 s each on 4 vCPUs (AMD EPYC), summing to 1.9 min.", "Its runs, timed or not, include those on the perfect crystal, and the semilocal search for the defect's structures."]}}